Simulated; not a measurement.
{"formula": "Rb2CaZn3F12", "space_group": "R-3m", "property": "magnetic ordering temperature, exchange couplings and magnons", "method": {"name": "r²SCAN linear response, with a classical Monte Carlo", "program": "The DFT code and UppASD 6.0.2"}, "notes": ["These values belong to the calculated collinear order, which may well not be the real one, and another order would have others.", "The spins are turned slightly, with all the electrons free to relax, and the energy is mapped on E = −Σ J e·e over pairs of unit vectors, so a positive J favours parallel spins.", "The Curie–Weiss temperature is much rougher than an ordering temperature, and can have the wrong sign where couplings compete.", "A coupling's neighbours are the number of such pairs that an atom of its first site has, on average.", "An element's sites are numbered as they come in the structure.", "The remaining notes are on the crystal's structure and ground state.", "Without a U, r²SCAN can turn an insulating oxide or halide with moments into a metal.", "r²SCAN can give a metal moments that are too large, or that the real one lacks, and can choose the wrong order."], "caution": "Some of these results are doubtful; see the notes after them.", "values": {"curie_temperature_K": 155, "mean_field_temperature_K": 339, "curie_weiss_temperature_K": 221, "model_keeps_the_order": true, "magnon_bandwidth_meV": 1810, "spin_wave_stiffness_meV_Å2": 396, "exchange_stiffness_pJ_per_m": 1.1, "mean_spins_with_what_they_induce_μB": {"Zn": 0.51, "F1": 0.08}, "chief_couplings": [{"pair": "Zn–F1", "distance_Å": 1.95, "neighbours": 4, "J_meV": 24.4}, {"pair": "Zn–F1", "distance_Å": 3.81, "neighbours": 2, "J_meV": -1.7}, {"pair": "Zn–F1", "distance_Å": 4.56, "neighbours": 4, "J_meV": 0.5}, {"pair": "F1–F1", "distance_Å": 2.64, "neighbours": 2, "J_meV": -0.4}, {"pair": "F1–F1", "distance_Å": 2.88, "neighbours": 2, "J_meV": -2.9}, {"pair": "F1–F1", "distance_Å": 3.9, "neighbours": 2, "J_meV": 6.6}, {"pair": "Zn–Zn", "distance_Å": 3.72, "neighbours": 4, "J_meV": 6.9}, {"pair": "Zn–Zn", "distance_Å": 6.15, "neighbours": 4, "J_meV": 0.6}]}, "structure": {"cell": {"a": 7.445, "c": 17.279}, "sites": [["Rb", "6c", 0, 0, 0.3851], ["Ca", "3a", 0, 0, 0], ["Zn", "9d", 0.5, 0, 0.5], ["F", "18h", 0.1289, 0.8711, 0.1668], ["F", "18h", 0.1604, 0.8396, 0.9438]], "relaxed_in": "r²SCAN", "starting_structure": "a calculated one from the Alexandria database"}, "ground_state": {"method": "r²SCAN", "program": "dft", "energy_above_hull_meV_per_atom": 31, "magnetic_order": "ferromagnetic", "kind_of_order_is_decided_in_this_method": false}, "notes_on_the_results": {"notes": ["No d or f shell in it has a moment of over 0.25 μB, so the model takes the atoms with the largest moments for its spins. Such moments needn't act as rigid spins, so its temperatures may be far off.", "An oxide or a halide without a gap is often a false metal, whose couplings can be far from the real crystal's.", "In this calculation it is a metal. The moment on F2 (0.11 μB) counts as induced, and not as a spin. Induced moments are by Hirshfeld's partitioning.", "All of one atom's couplings add up to: Zn +127, F1 +54.5 meV. The model fades them out between 12 and 24 Å, and each sum is of the faded ones, though the chief couplings are given whole.", "In the model this order is stable against every small turn, so no spiral, canting or other order lies lower.", "In one direction its order has next to no stiffness, since its layers or chains are hardly coupled or since couplings cancel, and a lone layer or chain of such spins never quite orders. So the Monte Carlo's figure is only an estimate: the temperature at which the order spreads across the finite sample that was simulated, or across one of its layers. Whether and where the real crystal orders would depend on its anisotropy and on quantum fluctuations, which are left out.", "The magnons are from linear spin-wave theory without anisotropy. Their stiffness is the geometric mean of three principal values that run from 140 to 670 meV Å². The higher magnons would be broadened by the electrons' spin flips. The model holds these small moments at a fixed size, so its magnons may be far off.", "The response is on a k-mesh of 343 points, with a smearing of 0.1 eV.", "Moments this small change their size as they turn, which the model leaves out, so the temperatures may be wrong by a factor of two or more.", "A metal's distant couplings converge slowly. In our test on 142 metals of up to 16 atoms, by the force theorem, a k-mesh 1.5 times as fine, with the couplings faded out by 36 Å, changed the mean-field temperature by a median 1%. It changed those stiffnesses and magnon speeds that we would give as values by a median 3%, and one in ten by over 14%, and it reversed the order's stability against small turns in 9 of the metals.", "The remaining notes are on the crystal's structure and ground state.", "The magnetic order is undecided, since the lowest states are too close to rank with confidence.", "The ground state's Fermi level lies about 0.5 eV below a gap of about 5.7 eV, with 2 holes between them for every 18 atoms."]}, "run_times": {"this_property": ["r²SCAN single point (18 atoms, 4×4×4 k-mesh, spin-polarised, light settings): 26 s on 4 vCPUs (Intel Xeon).", "r²SCAN single point with exchange couplings (18 atoms, 7×7×7 k-mesh, spin-polarised): 5.7 min on 16 vCPUs (Intel Xeon).", "UppASD, classical Heisenberg Monte Carlo temperature scan with the model's ground state and spin waves (9 spins and 8,460 couplings per cell, supercells of some thousands of spins): 7.0 min on 2 vCPUs (AMD EPYC).", "Together these used 1.8 vCPU-hours."]}}